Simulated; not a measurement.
{"formula": "BaSrTeSe", "space_group": "R3m", "property": "infrared spectrum", "method": {"name": "r²SCAN+rVV10, from the harmonic vibrations at Γ and the Born charges, with the response to a field in r²SCAN", "program": "dft", "known_error": "In our tests of r²SCAN on 200 measured infrared and Raman lines of 41 crystals, half of the frequencies were within 1.6% and nine in ten within 7%, soft ones worst, but no intensity was compared with a measurement."}, "notes": ["By symmetry, the optical modes are 3A1 + 3E, seen in both Raman and infrared spectra.", "Only a few kinds of bond are examined in naming a mode's motion, so it may also stretch others.", "The lines are at their harmonic, transverse frequencies. Stability away from Γ wasn't calculated. Intensities are areas, averaged over directions and for a mole of the formula as it's written. A relative one has the largest as 100. Brackets give the direction of the field that is absorbed. Only the main shares of the kinetic energy are given.", "The values leave out spin–orbit coupling.", "The remaining notes are on the crystal's structure and ground state.", "The gap in r²SCAN+rVV10 is typically 20 to 30% too narrow, by our tests.", "With spin–orbit coupling a gap in r²SCAN+rVV10 is usually too narrow, so it needn't be nearer the real one than the gap without."], "values": {"infrared_active_lines": 6, "strongest_line_cm-1": 119, "its_intensity_km_per_mol": 437, "total_intensity_km_per_mol": 694, "highest_polar_longitudinal_frequency_cm-1": 175, "lines": [{"frequency_cm-1": 83, "symmetry": "E (⊥ c)", "relative_intensity": 5, "raman_active": true, "kinetic_energy": "Ba 59%, Sr 29%"}, {"frequency_cm-1": 97, "symmetry": "E (⊥ c)", "relative_intensity": 0, "raman_active": true, "kinetic_energy": "Te 48%, Se 39%"}, {"frequency_cm-1": 112, "symmetry": "A1 (∥ c)", "relative_intensity": 38, "raman_active": true, "kinetic_energy": "Te 46%, Ba 43%"}, {"frequency_cm-1": 119, "symmetry": "E (⊥ c)", "relative_intensity": 100, "raman_active": true, "kinetic_energy": "Se 42%, Sr 39%", "motion": "stretches Sr–Se"}, {"frequency_cm-1": 125, "symmetry": "A1 (∥ c)", "relative_intensity": 8, "raman_active": true, "kinetic_energy": "Se 74%, Te 23%", "motion": "stretches Ba–Se"}, {"frequency_cm-1": 144, "symmetry": "A1 (∥ c)", "relative_intensity": 7, "raman_active": true, "kinetic_energy": "Sr 74%, Ba 22%"}]}, "structure": {"cell": {"a": 4.682, "c": 23.055}, "sites": [["Ba", "3a", 0, 0, 0], ["Sr", "3a", 0, 0, 0.49], ["Te", "3a", 0, 0, 0.2403], ["Se", "3a", 0, 0, 0.749]], "relaxed_in": "r²SCAN+rVV10", "starting_structure": "a calculated one from the Alexandria database"}, "ground_state": {"method": "r²SCAN+rVV10", "program": "dft", "energy_above_hull_meV_per_atom": 39, "magnetic_order": "none"}, "notes_on_the_results": {"notes": ["The Born charges, as means over directions and each element's atoms, are 2.54 for Ba, 2.37 for Sr, −2.36 for Te and −2.55 for Se."]}, "run_times": {"this_property": ["r²SCAN+rVV10 finite-difference Γ-point phonons with their ground state (4 atoms, 108 k-points): 14 s on 16 vCPUs (AMD EPYC).", "r²SCAN DFPT permittivity and Born charges with their ground state (4 atoms, 108 k-points, further k-points of its own for the field's response): 67 s on 4 vCPUs (Intel Xeon).", "Together these used 8.2 vCPU-minutes."]}}